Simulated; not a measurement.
{"formula": "CsVO3", "space_group": "Pbcm", "property": "relaxed structure and ground state", "method": {"name": "r²SCAN+rVV10", "program": "dft", "in_general": "The crystal is relaxed with density functional theory in a plane-wave PAW code, using r²SCAN+rVV10, with spin. That is r²SCAN, a meta-GGA functional, with the nonlocal rVV10 term for dispersion forces. DFT starts from a learned potential's guess (PET-MAD or PET-OMat) where that lies near the starting structure, and from the starting structure too where the guess goes far. A few collinear magnetic orders are tried wherever a moment survives, and the relaxation keeps the starting symmetry unless such an order lowers it. All this is at 0 K, for perfectly ordered crystals, without zero-point energy, spin–orbit coupling or a Hubbard U."}, "structure": {"cell": {"a": 5.331, "b": 12.137, "c": 5.764}, "sites": [["Cs", "4d", 0.0791, 0.0972, 0.25], ["V", "4d", 0.4494, 0.8287, 0.25], ["O", "4c", 0.4546, 0.25, 0], ["O", "4d", 0.1436, 0.8453, 0.25], ["O", "4d", 0.4135, 0.4491, 0.25]], "relaxed_in": "r²SCAN+rVV10", "starting_structure": "a measured one from the Crystallography Open Database", "before_relaxation": {"space_group": "Pbcm", "cell": {"a": 5.393, "b": 12.249, "c": 5.786}, "sites": [["Cs", "4d", 0.0817, 0.099, 0.25], ["V", "4d", 0.4511, 0.8277, 0.25], ["O", "4c", 0.4545, 0.25, 0], ["O", "4d", 0.1512, 0.8459, 0.25], ["O", "4d", 0.4099, 0.4467, 0.25]]}}, "values": {"volume_Å3_per_atom": 18.65, "density_g_per_cm3": 4.13, "formation_energy_eV_per_atom": -2.592, "cohesive_energy_eV_per_atom": 5.44, "band_gap_eV": 3.48, "least_direct_gap_eV": 3.49, "magnetic_order": "none"}, "measured": ["Measured at an unlisted temperature: a = 5.393 Å, b = 12.249 Å and c = 5.786 Å (Hawthorne and Calvo, Journal of Solid State Chemistry 22, 157, 1977; COD 1527493). The relaxed volume is 2.4% smaller. In the measured cell, the relaxed fractional coordinates put every atom within 0.05 Å of its measured place."], "notes_on_the_results": {"notes": ["Relaxed CsVO₃: space group Pbcm, 20 atoms in the primitive cell, 18.65 Å³ per atom, 4.13 g/cm³", "Neighbours: Cs has 10 O at 3.08 to 3.44 Å [2 more O at 4.07 Å]. V has 4 O (1 at 1.63, 1 at 1.64 and 2 at 1.80 Å) [VO₄ tetrahedron, uneven bonds]. O1 has 2 V at 1.80 Å (147° apart) and 2 Cs at 3.09 Å. O2 has 1 V at 1.64 Å and 4 Cs (1 at 3.08, 2 at 3.19 and 1 at 3.24 Å). O3 has 1 V at 1.63 Å and 4 Cs (1 at 3.18, 1 at 3.25 and 2 at 3.44 Å). The shortest V–V distance is 3.46 Å, Cs–V 3.77 Å and Cs–Cs 3.82 Å.", "Formation energy: −2.592 eV per atom, from bcc Cs (space group Im-3m), bcc V (space group Im-3m) and O₂ molecules.", "Magnetism: no moments survive from a start with parallel spins.", "Band gap (r²SCAN+rVV10): 3.48 eV, indirect, from a point near k = (0.5, 0, 0.32) to the zone-boundary point k = (0.5, 0, 0). The least direct gap is 3.49 eV, at the zone-boundary point k = (0.5, 0, 0). Here k is in the reciprocal axes of the conventional cell."]}, "run_times": {"this_calculation": ["r²SCAN+rVV10 single point (20 atoms, 24 k-points, spin-polarised): 20 s on 4 vCPUs (AMD EPYC).", "r²SCAN+rVV10 single point (20 atoms, 100 k-points): 10 s on 16 vCPUs (Intel Xeon).", "r²SCAN+rVV10 relaxation (20 atoms, 24 k-points, 9 steps): 19 s on 16 vCPUs (Intel Xeon).", "r²SCAN+rVV10 single point with band energies, 2 runs (20 atoms, 24 k-points): 7 s (bands at 23 k-points) and 16 s (bands at 58 k-points) on 16 vCPUs.", "Together these used 15 vCPU-minutes."]}}